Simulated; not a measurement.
{"formula": "KSr2RuO5", "space_group": "Immm", "property": "band gap", "method": {"name": "HSE06, without phonons or spin–orbit coupling", "program": "dft", "known_error": "In our one test on a magnet of a 4d or 5d metal HSE06's gap was about 2 eV wider than the measured one, and in 44 magnetic insulators of 3d metals it missed by 0.7 eV on average."}, "notes": ["Whether the gap is direct is judged in the zone of the magnetic cell, which is twice as large as the crystal's primitive cell and folds its bands.", "Excitations within a partly filled d shell can absorb light far below this gap.", "The remaining notes are on the crystal's structure and ground state.", "r²SCAN can choose the wrong magnetic order, or give one to a crystal that really has none."], "caution": "The crystal's structure or ground state is in some doubt; see the notes after the results.", "structure": {"cell": {"a": 3.882, "b": 6.127, "c": 11.411}, "sites": [["K", "2a", 0, 0, 0], ["Sr", "4j", 0.5, 0, 0.2796], ["Ru", "2c", 0.5, 0.5, 0], ["O", "2d", 0.5, 0, 0.5], ["O", "8l", 0, 0.2182, 0.3728]], "relaxed_in": "r²SCAN", "starting_structure": "a calculated one from the Alexandria database"}, "values": {"band_gap_eV": 2.68, "gap_type": "indirect", "least_direct_gap_eV": 2.83}, "ground_state": {"method": "r²SCAN", "program": "dft", "energy_above_hull_meV_per_atom": 0, "band_gap_eV": 1.43, "magnetic_order": "antiferromagnetic"}, "notes_on_the_results": {"notes": ["The remaining notes are on the crystal's structure and ground state.", "The ground state leaves out spin–orbit coupling, which is strong on Ru, and can change or remove the moments, and with them the order and any gap."]}, "run_times": {"this_property": ["HSE06 single point with band energies (18 atoms, 3×3×3 k-mesh, bands at 6 k-points, spin-polarised): 25 s on 16 vCPUs (AMD EPYC)."]}}